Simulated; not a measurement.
{"formula": "NaLa6OsI12", "space_group": "R-3", "property": "surface energy and band edges", "of": {"face": "(1 1 -2 0)", "termination": "I, with I at 1.27 Å beneath it as cut"}, "method": {"name": "r²SCAN+rVV10 on a slab", "program": "dft", "known_error": "Magnets with a gap are untested, and on ten faces of other crystals ionisation energies were on average 0.8 eV too low in r²SCAN and 0.4 eV off in HSE06, and up to 1.7 and 1.1 too low."}, "notes": ["The slab was started in the crystal's magnetic order, and no other was tried at the face.", "The cut isn't flat, but goes round some atoms.", "The cut breaks 3.9 La–I (3.39 Å) bonds per nm², for the two new faces together.", "The slab's atoms weren't shaken in DFT, so any distortion that orders the orbitals at the face may have been missed. In our tests with a U on six faces whose ions have a choice of orbitals, shaking lowered two surface energies, by 12 and 23%.", "The slab is bare and stoichiometric. A learned potential (PET-OMat) chose its cut and starting positions, from which r²SCAN+rVV10 relaxed it, with its middle held. A reconstruction may have been missed.", "The remaining notes are on the crystal's structure and ground state.", "With spin–orbit coupling a gap in r²SCAN+rVV10 is usually too narrow, so it needn't be nearer the real one than the gap without.", "r²SCAN+rVV10 can choose the wrong magnetic order, or give one to a crystal that really has none."], "caution": "The crystal's structure or ground state is in some doubt; see the notes after the results.", "structure": {"cell": {"a": 16.133, "c": 11}, "sites": [["Na", "3a", 0, 0, 0], ["La", "18f", 0.0455, 0.1621, 0.3481], ["Os", "3b", 0, 0, 0.5], ["I", "18f", 0.0196, 0.5883, 0.1653], ["I", "18f", 0.0515, 0.1829, 0.8368]], "relaxed_in": "r²SCAN+rVV10", "starting_structure": "a measured one from the Crystallography Open Database", "slab": {"atoms": 120, "thickness_A": 24.2, "surface_cell": {"a": 11.86, "b": 17.37, "gamma": 84.2}}}, "values": {"surface_energy_J_per_m2": 0.2, "ionisation_energy_eV": 4.64, "electron_affinity_eV": 3.81, "gap_at_face_eV": 0.83, "tensile_surface_stress_averaged_over_directions_N_per_m": 0.0, "outer_atoms_move_out_from_slab_middle_A": {"I": -0.08}}, "ground_state": {"method": "r²SCAN+rVV10", "program": "dft", "energy_above_hull_meV_per_atom": 0, "magnetic_order": "antiferromagnetic"}, "notes_on_the_results": {"notes": ["A thinner slab gives 0.22 J/m² at the end of its relaxation, but 0.2 in its final run, which may be in another state of its spins or orbitals.", "A calculation of the band edges in HSE06 failed.", "The values leave out spin–orbit coupling, which takes the crystal's gap from 0.83 to 0.68 eV, and can move both band edges.", "The remaining notes are on the crystal's structure and ground state.", "The ground state's band edges weren't searched for again with spin–orbit coupling, so its gap with that may be too wide.", "Where a spin is spread over several atoms, as here, the gap in r²SCAN+rVV10 was typically about half of HSE06's in our tests."]}, "run_times": {"this_property": ["The learned potential PET-OMat, first guess at the structure, which DFT may not use (40 atoms): 10 s on 4 vCPUs (Intel Xeon).", "The learned potential PET-OMat, screening and relaxations of candidate slabs, 5 runs: from 10 s (at most 96 atoms) to 5.8 min (at most 135 atoms, 7 faces) on 16 vCPUs, summing to 15 min.", "r²SCAN+rVV10 relaxation in a fixed cell, 9 runs (spin-polarised, cell with vacuum): from 3.0 min (120 atoms, 4 k-points, 4 steps) to 15 min (120 atoms, 2 k-points, 8 steps) on 32 vCPUs, summing to 81 min.", "r²SCAN+rVV10 single point, 8 runs (spin-polarised): from 47 s (40 atoms, 24 k-points) to 14 min (80 atoms, 6 k-points, cell with vacuum) on 16 vCPUs, summing to 33 min.", "r²SCAN+rVV10 single point, 5 runs (120 atoms, spin-polarised, cell with vacuum): from 4.5 min (6 k-points) to 20 min (20 k-points) on 32 vCPUs, summing to 49 min.", "r²SCAN+rVV10 single point with band energies, 2 runs (120 atoms, 6 k-points, bands at 14 k-points, spin-polarised, cell with vacuum): 8.5 to 27 min each on 32 vCPUs.", "r²SCAN+rVV10 single point with band energies, 2 runs (40 atoms, bands at 1 k-point, spin-polarised): 20 s (4 k-points) and 27 s (3×3×3 k-mesh) on 16 vCPUs (AMD EPYC).", "HSE06 single point with band energies, 2 runs (40 atoms, 4 k-points, bands at 3 k-points, spin-polarised): 2.7 to 3.7 min each on 32 vCPUs (AMD EPYC).", "PBEsol+U single point, 4 runs (40 atoms, 4 k-points, spin-polarised): 22 to 48 s each on 4 vCPUs (AMD EPYC), summing to 2.3 min.", "PBEsol+U search for the lowest filling of the orbitals (40 atoms, 4 k-points, spin-polarised, light settings): 91 s on 4 vCPUs (AMD EPYC).", "HSE06 single point, out of memory, 2 runs (80 atoms, 2 k-points, spin-polarised, cell with vacuum): 14 to 23 s each on 16 vCPUs (AMD EPYC).", "r²SCAN+rVV10 single point, out of memory (200 atoms, 4 k-points, spin-polarised, cell with vacuum): 18 s on 16 vCPUs (Intel Xeon).", "Together these used 105 vCPU-hours.", "These runs were for 4 cuts of its faces together."]}}